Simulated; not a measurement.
{"formula": "Cs3Tb2YSe6", "space_group": "C2/m", "property": "band gap", "method": {"name": "HSE06, without phonons or spin–orbit coupling", "program": "our DFT code", "known_error": "In our tests on six semiconductors with 4f electrons in the core, HSE06's gap was narrower than the measured one, mostly an edge of absorption, by 0.35 eV on average and by up to 0.6."}, "notes": ["HSE06's band edges were sought on its k-mesh, at points where the ground state's bands lie at or near their edges, and where its own levels pointed to a narrower gap. So a place that symmetry doesn't fix is usually taken from those bands, and is only rough.", "Real 4f levels can lie within the gap, and absorb light below it.", "Coordinates of k are in the reciprocal axes of the conventional cell.", "The remaining notes are on the crystal's structure and ground state.", "Tb is calculated as trivalent, with its 4f electrons held in the core, so their moment and levels are left out. Its PAW file is pslibrary's, regenerated with an added f projector that was set by agreement with VASP."], "values": {"band_gap_eV": 2.58, "gap_type": "indirect", "valence_top_at": "Γ", "conduction_bottom_at": "zone-boundary point k = (0.5, 0.5, −0.5)", "least_direct_gap_eV": 3.04, "least_direct_gap_at": "near k = (0.51, 0.3, −0.45)"}, "structure": {"cell": {"a": 7.307, "b": 12.661, "c": 8.663, "beta": 106.32}, "sites": [["Cs", "2a", 0, 0, 0], ["Cs", "4g", 0, 0.3331, 0], ["Tb", "4h", 0, 0.1666, 0.5], ["Y", "2d", 0, 0.5, 0.5], ["Se", "4i", 0.2295, 0, 0.6874], ["Se", "8j", 0.2288, 0.3336, 0.6873]], "relaxed_in": "r²SCAN+rVV10", "starting_structure": "a calculated one from the Alexandria database"}, "ground_state": {"method": "r²SCAN+rVV10", "program": "our DFT code", "energy_above_hull_meV_per_atom": 2, "band_gap_eV": 2.1, "magnetic_order_without_4f_moments": "none"}, "run_times": {"this_property": ["Our DFT code, HSE06 single point with band energies (12 atoms, 30 k-points, bands at 5 k-points): 4.0 min on 16 vCPUs (Intel Xeon)."]}}